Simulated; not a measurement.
{"formula": "Sr4OF6", "space_group": "P4_2/nmc", "property": "relaxed structure and formation energy", "method": {"name": "r²SCAN", "program": "dft", "known_error": "On oxides and halides in our tests, it missed measured formation enthalpies by 0.07 eV per atom and volumes by 1% on average. Its competing phases and elements may have used any of our builds. Put on one zero, their energies agreed within 0.13 meV per atom in nine of ten, but about one magnetic run in fifty ended in another state."}, "notes": ["A learned potential took the relaxation's first steps, and DFT finished it. No distortion of lower symmetry was looked for, except any that an order of spins or orbitals brings, so the crystal may be unstable against one.", "The hull is built from a list of measured and predicted phases of these elements, in the same method. Most of those were relaxed by a learned potential and then loosely by DFT, which in a few left the potential's cell as it was.", "A label such as F1 counts that element's sites, in the structure's order.", "The formation energy is relative to fcc Sr (ferromagnetic in r²SCAN, unlike the real metal; the moments lower that metal by about 8 meV per Sr atom), O₂ molecules and F₂ molecules.", "The gap of a halide in r²SCAN is typically 25 to 35% too narrow, by our tests."], "values": {"formation_energy_eV_per_atom": -3.975, "energy_above_hull_meV_per_atom": 36, "cohesive_energy_eV_per_atom": 5.37, "band_gap_eV": 4.37, "gap_is_direct": true, "least_direct_gap_eV": 4.37, "density_g_per_cm3": 4.13, "volume_Å3_per_atom": 17.55, "magnetic_order": "none", "dimensions_of_bonding": 3, "is_polar": false, "nearest_neighbours_Å": {"Sr–O": 2.39, "Sr–F": 2.46}, "neighbours": {"Sr": "1 O at 2.39 Å and 6 F at 2.46 to 2.58 Å", "O": "4 Sr at 2.39 Å", "F1": "4 Sr (2 at 2.46 and 2 at 2.48 Å)", "F2": "4 Sr (2 at 2.50 and 2 at 2.58 Å)"}, "shortest_distances_of_other_pairs_Å": {"Sr–Sr": 3.78}, "lowest_mixture_of_other_formulas": [{"formula": "SrF2", "space_group": "Fm-3m", "share_of_atoms": 0.818, "formation_energy_eV_per_atom": -4.24, "structure_is_from": "the Materials Project"}, {"formula": "SrO", "space_group": "Fm-3m", "share_of_atoms": 0.182, "formation_energy_eV_per_atom": -2.976, "structure_is_from": "the Materials Project"}], "energy_above_that_mixture_meV_per_atom": 36}, "structure": {"origin_choice": 2, "cell": {"a": 8.14, "c": 5.828}, "sites": [["Sr", "8g", 0.25, 0.0051, 0.046], ["O", "2a", 0.75, 0.25, 0.75], ["F", "4d", 0.25, 0.25, 0.2927], ["F", "8f", 0.5306, 0.4694, 0.25]], "relaxed_in": "r²SCAN", "before_relaxation": {"source": "a calculated one from the Open Quantum Materials Database", "space_group": "P4_2/nmc", "origin_choice": 2, "cell": {"a": 7.934, "c": 5.713}, "sites": [["Sr", "8g", 0.25, 0.0044, 0.0439], ["O", "2a", 0.75, 0.25, 0.75], ["F", "4d", 0.25, 0.25, 0.2895], ["F", "8f", 0.5326, 0.4674, 0.25]]}}, "notes_on_the_results": {"notes": ["Through its 1 O and 6 F, Sr shares edges with 9 Sr, and corners with 3 Sr.", "Learned potentials relaxed some other structures of this formula and put them higher, and DFT didn't calculate them. The nearest is in space group P6_3mc, and is estimated to lie about 65 meV per atom higher.", "The relaxed crystal is itself among the listed phases, one built by analogy.", "No moments survive from a start with parallel spins.", "The band gap is direct, at Γ."]}, "run_times": {"relaxation_and_ground_state": ["The learned potential PET-MAD, first guess at the structure, which DFT may not use (22 atoms): 14 s on 4 vCPUs (AMD EPYC).", "r²SCAN single point, 2 runs (22 atoms): 18 s (24 k-points, spin-polarised) and 27 s (175 k-points) on 4 vCPUs (AMD EPYC).", "r²SCAN relaxation (22 atoms, 24 k-points, 5 steps): 17 s on 4 vCPUs (AMD EPYC).", "r²SCAN single point with band energies (22 atoms, 24 k-points, bands at 58 k-points): 12 s on 16 vCPUs (AMD EPYC).", "r²SCAN single point with band energies (22 atoms, 24 k-points, bands at 5 k-points): 11 s on 4 vCPUs (AMD EPYC).", "Together these used 9.0 vCPU-minutes."]}}